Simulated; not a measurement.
{"formula": "YZn2Ge", "space_group": "P4/mmm", "property": "electric field gradients and quadrupole couplings", "method": {"name": "r²SCAN", "program": "dft", "known_error": "In our tests on 74 crystals, 83 quadrupole couplings of various elements lay typically 10% from the measured ones, and within 25% four times in five, though small ones can be far off."}, "notes": ["The gradients are for atoms at rest. Vzz is the tensor's principal value of largest size. A coupling is the size of eQVzz/h, for the isotope's tabulated quadrupole moment Q (Stone, IAEA, INDC(NDS)-0833, 2021)."], "caution": "Some of these results are doubtful; see the notes after them.", "values": {"sites": {"Y": {"Vzz_1e21_V_per_m2": 2.08, "asymmetry": 0.0}, "Zn": {"Vzz_1e21_V_per_m2": -2.36, "asymmetry": 0.98, "isotope": "67Zn", "quadrupole_coupling_size_MHz": 6.98, "highest_NQR_line_MHz": 1.85}, "Ge": {"Vzz_1e21_V_per_m2": 16.1, "asymmetry": 0.0, "isotope": "73Ge", "quadrupole_coupling_size_MHz": 76.2, "highest_NQR_line_MHz": 12.7}}}, "structure": {"cell": {"a": 4.119, "c": 4.394}, "sites": [["Y", "1a", 0, 0, 0], ["Zn", "2e", 0, 0.5, 0.5], ["Ge", "1c", 0.5, 0.5, 0]], "relaxed_in": "r²SCAN", "starting_structure": "a calculated one from the Alexandria database"}, "ground_state": {"method": "r²SCAN", "program": "dft", "energy_above_hull_meV_per_atom": 177, "magnetic_order": "none"}, "notes_on_the_results": {"notes": ["At Y and Ge, a coarser mesh of k-points may change the gradient by up to a quarter, or by 0.04 × 10²¹ V/m² where it is small.", "Where the asymmetry is near 1, Vzz's sign and axis say little."]}, "run_times": {"this_property": ["r²SCAN single point with electric field gradients (4 atoms, 12,996 k-points): 9 s on 16 vCPUs (AMD EPYC).", "r²SCAN single point with electric field gradients (4 atoms, 5,096 k-points): 34 s on 4 vCPUs (Intel Xeon).", "Together these used 4.7 vCPU-minutes."]}}